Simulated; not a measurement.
{"formula": "In2CrWO8", "space_group": "Cmmm", "property": "band gap and magnetic moments under pressure", "method": {"name": "r²SCAN+U (U = 1 eV on Cr and 3 eV on W), from cells of slightly less and more volume with the shape and atoms relaxed, at 0 K", "program": "dft", "known_error": "In our tests of r²SCAN on nine mostly stiff crystals without moments, the gap's dE/d ln V was on average 1.0 eV from the measured one and its dE/dP 7 meV per GPa, though a soft crystal's error per GPa can be many times that, and those tests say nothing of a magnet's slopes."}, "notes": ["The slopes leave out spin–orbit coupling, which can change them.", "The remaining notes are on the crystal's structure and ground state.", "r²SCAN+U can choose the wrong magnetic order, or give one to a crystal that really has none."], "caution": "Some of these results are doubtful; see the notes after them.", "values": {"gap_slope_with_pressure_meV_per_GPa": 3.7, "gap_slope_with_log_volume_eV": -0.71, "least_direct_gap_slope_with_log_volume_eV": -0.74, "log_moment_slope_with_log_volume": 0.79, "hydrostatic_bulk_modulus_GPa": 189}, "structure": {"cell": {"a": 6.615, "b": 6.87, "c": 6.182}, "sites": [["In", "4k", 0, 0, 0.2457], ["Cr", "2b", 0.5, 0, 0], ["W", "2c", 0.5, 0, 0.5], ["O", "4g", 0.2231, 0, 0], ["O", "4h", 0.2121, 0, 0.5], ["O", "8n", 0, 0.3202, 0.2596]], "relaxed_in": "r²SCAN+U (U = 1 eV on Cr and 3 eV on W)", "starting_structure": "a calculated one from the Alexandria database"}, "ground_state": {"method": "r²SCAN+U", "program": "dft", "energy_above_hull_meV_per_atom": 73, "band_gap_eV": 0.82, "band_gap_with_spin_orbit_eV": 0.82, "magnetic_order": "antiferromagnetic"}, "notes_on_the_results": {"notes": ["With 2% less and more volume (steps of 0.02 in ln V), and the shape and atoms relaxed, in the same magnetic order, the pressure changes by +4.00 and −3.56 GPa, which is a bulk modulus of 189 GPa. Each 1% of volume changes a by 0.26%, b by 0.51% and c by 0.23%.", "The r²SCAN+U gap changes by +13 meV when squeezed and by −15 meV when stretched, so dE/d ln V is −0.71 eV and dE/dP is 3.7 meV per GPa.", "The least direct gap changes by +14 meV when squeezed and by −16 meV when stretched, so its dE/d ln V is −0.74 eV and its dE/dP is 3.9 meV per GPa.", "The integral of the spin density's size, which is 0.22 μB per atom, changes by −1.54% when squeezed and by +1.62% when stretched, so d ln m/d ln V is 0.79.", "A slope of under 1 eV in the volume is within the method's error, so even its sign is unsure.", "The remaining notes are on the crystal's structure and ground state.", "In our tests on oxides of tetravalent or pentavalent Cr, so narrow a gap in r²SCAN with a U was typically a quarter of HSE06's. So it may be several times too narrow, though the only one that we could set against measurement was too wide."]}, "run_times": {"this_property": ["r²SCAN+U relaxation in a fixed cell, 7 runs (24 atoms, 128 k-points, spin-polarised): from 32 s (2 steps) to 86 s (5 steps) on 16 vCPUs, summing to 6.4 min.", "r²SCAN+U single point with band energies, 3 runs (24 atoms, 128 k-points, bands at 53 k-points, spin-polarised): 23 to 29 s each on 16 vCPUs (AMD EPYC), summing to 76 s.", "Together these used 2.1 vCPU-hours."]}}